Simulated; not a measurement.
{"formula": "GdCrIrO6", "space_group": "P-31c", "property": "band gap", "method": {"name": "HSE06, without phonons or spin–orbit coupling", "program": "dft", "known_error": "In our tests on 44 magnetic insulators of 3d metals, HSE06 missed the measured gap, mostly an edge of absorption, by 0.7 eV on average, and was usually too wide."}, "notes": ["The least direct gap is taken within one spin.", "HSE06's band edges were sought on its k-mesh, at points where the ground state's bands lie at or near their edges, and where its own levels pointed to a narrower gap. So a place that symmetry doesn't fix is usually taken from those bands, and is only rough.", "Spin–orbit coupling, which is left out, may change this gap.", "An atomic sphere holds only a third to three quarters of a 4d or 5d ion's spin.", "Coordinates of k are in the reciprocal axes of the conventional cell.", "The remaining notes are on the crystal's structure and ground state.", "The magnetic orders were compared without spin–orbit coupling, which is strong on Ir, and can change which is lowest.", "r²SCAN+U can choose the wrong magnetic order, or give one to a crystal that really has none."], "caution": "Some of these results are doubtful; see the notes after them.", "values": {"band_gap_eV": 0.88, "gap_type": "indirect", "valence_top_at": "near k = (0.64, −0.29, 0.45)", "conduction_bottom_at": "Γ", "least_direct_gap_eV": 1.02, "least_direct_gap_at": "Γ", "band_gap_with_spin_orbit_eV": null, "sizes_of_the_largest_moments_within_atomic_spheres_μB": {"Gd": 6.87, "Cr": 2.33, "Ir": 1.14, "O": 0.18}}, "structure": {"cell": {"a": 5.102, "c": 9.819}, "sites": [["Gd", "2b", 0, 0, 0], ["Cr", "2c", "1/3", "2/3", 0.25], ["Ir", "2d", "2/3", "1/3", 0.25], ["O", "12i", 0.0022, 0.3654, 0.6419]], "relaxed_in": "r²SCAN+U (U = 1 eV on Cr)", "starting_structure": "a calculated one from the Open Quantum Materials Database"}, "ground_state": {"method": "r²SCAN+U", "program": "dft", "energy_above_hull_meV_per_atom": 51, "band_gap_eV": 0.16, "band_gap_with_spin_orbit_eV": 0.19, "magnetic_order": "ferrimagnetic"}, "notes_on_the_results": {"notes": ["Both edges belong to the majority spin.", "HSE06 can hold up moments and open a false gap in a compound of a 4d or 5d metal that is really a metal, as many ruthenates and molybdates are.", "HSE06 with spin–orbit coupling isn't set up here for magnets. The change that the coupling makes in r²SCAN+U would leave a gap of 0.91 eV, but what it does to this partly filled shell there needn't hold in HSE06."]}, "run_times": {"this_property": ["HSE06 single point with band energies, 3 runs (18 atoms, 48 k-points, bands at 3 k-points, spin-polarised): 48 to 82 s each on 16 vCPUs (Intel Xeon), summing to 3.2 min.", "PBEsol+U single point, 6 runs (18 atoms, 12 k-points, spin-polarised): 7 to 13 s each on 4 vCPUs (Intel Xeon), summing to 53 s.", "PBEsol+U search for the lowest filling of the orbitals (18 atoms, 12 k-points, spin-polarised, light settings): 30 s on 4 vCPUs (Intel Xeon).", "Together these used 57 vCPU-minutes."]}}